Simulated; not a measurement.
{"formula": "Pd3Pt2Zn3", "space_group": "Immm", "property": "Bader charges", "method": {"name": "r²SCAN, with Bader's analysis of the density", "program": "our DFT code", "known_error": "In our tests on over 100 crystals, our DFT code's and VASP's mean charges of an element differed by 0.01 e in the median, and by about 0.3 e at most, in perchlorates, where our DFT code's match a calculation with all the electrons."}, "notes": ["Sites are numbered by element in the order of the structure's list, and are given only where an element's atoms differ by 0.05 e or more.", "A Bader charge is not an oxidation state: in a salt it's usually smaller, and in an alloy it also counts how the atoms share the space.", "Our own script averages the atoms' charges, and gives any maximum of the density on a bond between two like atoms of a non-metal or metalloid to those atoms.", "Electrons between the atoms, as in an electride, count as an atom's unless the density has a maximum there.", "The values leave out spin–orbit coupling."], "structure": {"cell": {"a": 3.593, "b": 4.069, "c": 15.79}, "sites": [["Pd", "2a", 0, 0, 0], ["Pd", "4j", 0.5, 0, 0.3791], ["Pt", "4i", 0, 0, 0.2441], ["Zn", "2c", 0.5, 0.5, 0], ["Zn", "4j", 0.5, 0, 0.1266]], "relaxed_in": "r²SCAN", "starting_structure": "a calculated one from the Alexandria database"}, "values": {"mean_charges_e": {"Pd": -0.31, "Pt": -0.38, "Zn": 0.56}, "charges_of_unlike_sites_e": {"Pd1": -0.41, "Pd2": -0.25, "Zn1": 0.47, "Zn2": 0.6}, "mean_basin_volumes_Å3": {"Pd": 16.1, "Pt": 16.9, "Zn": 11.0}}, "ground_state": {"method": "r²SCAN", "program": "our DFT code", "energy_above_hull_meV_per_atom": 57, "magnetic_order": "none"}, "run_times": {"this_property": ["Our DFT code, r²SCAN single point with Bader charges (8 atoms, 784 k-points): 37 s on 4 vCPUs (AMD EPYC)."]}}